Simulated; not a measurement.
{"formula": "Hf2Co2Si", "space_group": "Cmmm", "property": "electric field gradients and quadrupole couplings", "method": {"name": "r²SCAN", "program": "dft", "known_error": "In our tests on 74 crystals, none a known magnet or with a U, 83 quadrupole couplings lay typically 10% from the measured ones, but small ones can be far off, and in four salts with nearly degenerate d orbitals Fe's Mössbauer splittings were mostly 1.6 to 3 times too large."}, "notes": ["The gradients are for atoms at rest. Vzz is the tensor's principal value of largest size. A coupling is the size of eQVzz/h, for the isotope's tabulated quadrupole moment Q (Stone, IAEA, INDC(NDS)-0833, 2021).", "Spin–orbit coupling is left out, which can move the gradients at and beside Hf. In our tests it moved some heavy elements' by next to nothing, and Bi's in Bi₂Se₃ by over half.", "The gradients are those of the magnetic state, whose order, uneven filling of the orbitals or slight distortion can give a site a gradient or an asymmetry that the structure's symmetry forbids. Where it makes a site's atoms differ, the largest is given. An NQR line leaves out the hyperfine field of that order, which would split it.", "The remaining notes are on the crystal's structure and ground state.", "r²SCAN puts the magnetic metals Cr, Fe and Co too low in energy beside many of their compounds, so one that has been made can seem unstable, most of all where that element is among its competing phases.", "r²SCAN can give a metal moments that are too large, or that the real one lacks, and can choose the wrong order."], "caution": "Some of these results are doubtful; see the notes after them.", "values": {"sites": {"Hf": {"Vzz_1e21_V_per_m2": -12.0, "asymmetry": 0.7, "isotope": "177Hf", "quadrupole_coupling_size_MHz": 979, "highest_NQR_line_MHz": 199}, "Co": {"Vzz_1e21_V_per_m2": 8.97, "asymmetry": 0.19, "Vzz_axis": "along c", "isotope": "59Co", "quadrupole_coupling_size_MHz": 91.1, "highest_NQR_line_MHz": 19.5}, "Si": {"Vzz_1e21_V_per_m2": -7.08, "asymmetry": 0.63}}}, "structure": {"cell": {"a": 3.987, "b": 12.352, "c": 3.162}, "sites": [["Hf", "4i", 0, 0.1384, 0], ["Co", "4j", 0, 0.3173, 0.5], ["Si", "2c", 0.5, 0, 0.5]], "relaxed_in": "r²SCAN", "starting_structure": "a guess, made by putting other elements into a structure that a learned potential had relaxed, and scaling its cell"}, "ground_state": {"method": "r²SCAN", "program": "dft", "energy_above_hull_meV_per_atom": 261, "magnetic_order": "antiferromagnetic"}, "notes_on_the_results": {"notes": ["By Löwdin's projections, Co's d orbitals hold 7.89 electrons, and dxy + dx²−y² − (dxz + dyz)/2 − dz² is +0.06, with z along the axis of Vzz. These counts move charge from anions to cations, so they compare only between sites with like neighbours, and to about 0.03 electron. A positive imbalance makes Vzz more positive, but uneven p orbitals, which aren't counted, often outweigh it.", "At Hf and Si, a coarser mesh of k-points may change the gradient by up to a quarter, or by 0.04 × 10²¹ V/m² where it is small."]}, "run_times": {"this_property": ["r²SCAN single point with electric field gradients, 2 runs (10 atoms, spin-polarised): 55 s (1,232 k-points) and 90 s (2,550 k-points) on 16 vCPUs (AMD EPYC).", "r²SCAN single point (10 atoms, 576 k-points, spin-polarised): 37 s on 16 vCPUs (AMD EPYC).", "Together these used 49 vCPU-minutes."]}}